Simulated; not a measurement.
{"formula": "GaCr2O6", "space_group": "P4_2/mnm", "property": "band gap", "method": {"name": "HSE06, without phonons or spin–orbit coupling", "program": "dft", "known_error": "In our tests HSE06 and r²SCAN disagreed on which magnets are half-metals, as on Co₂MnSi and Co₂FeSi, and we have no test of one spin's gap against measurement."}, "notes": ["HSE06 exaggerates a metal's splitting of the spins, and can make a half-metal of one that really has no such gap, or no moments.", "The calculation keeps the crystal's symmetry, so it could miss a gap that needs orbitals or charges to order, or atoms to pair.", "The remaining notes are on the crystal's structure and ground state.", "r²SCAN+U can choose the wrong magnetic order, or give one to a crystal that really has none."], "caution": "The crystal's structure or ground state is in some doubt; see the notes after the results.", "values": {"band_gap_eV": 0.0, "gap_of_one_spin_eV": 3.48, "sizes_of_the_largest_moments_within_atomic_spheres_μB": {"Cr": 1.64, "O": 0.23}}, "structure": {"cell": {"a": 4.438, "c": 8.771}, "sites": [["Ga", "2a", 0, 0, 0], ["Cr", "4e", 0, 0, 0.3337], ["O", "4f", 0.3102, 0.3102, 0], ["O", "8j", 0.2985, 0.2985, 0.329]], "relaxed_in": "r²SCAN+U (U = 1 eV on Cr)", "starting_structure": "a calculated one from the Alexandria database"}, "ground_state": {"method": "r²SCAN+U", "program": "dft", "energy_above_hull_meV_per_atom": 89, "band_gap_eV": 0.0, "magnetic_order": "ferromagnetic"}, "notes_on_the_results": {"notes": ["It is a half-metal in HSE06: the minority spin has a gap of 3.48 eV, with the Fermi level about 1.0 eV above the gap's lower edge.", "In r²SCAN+U it is a half-metal too.", "The remaining notes are on the crystal's structure and ground state.", "The crystal comes out as a metal with its U, which suits insulators: a U favours moments, and an order of charges or orbitals that would open a gap can be missed."]}, "run_times": {"this_property": ["HSE06 single point with band energies, 2 runs (18 atoms, 108 k-points, bands at 12 k-points, spin-polarised): 44 to 64 s each on 16 vCPUs (AMD EPYC).", "PBEsol+U single point, 6 runs (18 atoms, 18 k-points, spin-polarised): 6 to 10 s each on 4 vCPUs, summing to 42 s.", "PBEsol+U search for the lowest filling of the orbitals (18 atoms, 18 k-points, spin-polarised, light settings): 48 s on 4 vCPUs (Intel Xeon).", "Together these used 35 vCPU-minutes."]}}